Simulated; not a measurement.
{"formula": "LaGd3Cr4O12", "space_group": "Pm", "property": "magnetic ordering temperature, exchange couplings and magnons", "method": {"name": "r²SCAN linear response, with a classical Monte Carlo", "program": "The DFT code and UppASD 6.0.2", "known_error": "On insulators it came within a fifth of the measured ordering temperature for 10 of 16 in our first test, but within a quarter for only 3 of 11 in a second, where it gave 0.5 to 5 times the measured one."}, "notes": ["These values belong to the calculated collinear order, which may well not be the real one, and another order would have others.", "The spins are turned slightly, with all the electrons free to relax, and the energy is mapped on E = −Σ J e·e over pairs of unit vectors, so a positive J favours parallel spins.", "The response is on a k-mesh of 90 points, with 212 empty bands and a smearing of 0.05 eV.", "The response leaves out the U with which the crystal was relaxed.", "The model leaves out anisotropy, which can hold a collinear order against a small gain.", "The Curie–Weiss temperature is much rougher than an ordering temperature, and can have the wrong sign where couplings compete.", "A coupling's neighbours are the number of such pairs that an atom of its first site has, on average.", "For Cr, Mn, Fe and Ni, r²SCAN's couplings are about 1.1 to 1.7 times too strong (judging by Alaei et al., arXiv:2504.15764). Classical spins order too low, which partly hides that in the temperature.", "An element's sites are numbered as they come in the structure.", "The remaining notes are on the crystal's structure and ground state.", "In our tests on oxides, the gap in r²SCAN with a U missed measured ones by 0.5 eV on average, and was about as often too wide as too narrow.", "r²SCAN+U can choose the wrong magnetic order, or give one to a crystal that really has none."], "caution": "Some of these results are doubtful; see the notes after them.", "values": {"curie_temperature_K": null, "mean_field_temperature_K": null, "curie_weiss_temperature_K": -79, "model_keeps_the_order": false, "magnon_bandwidth_meV": null, "mean_spins_with_what_they_induce_μB": {"Gd1": 6.99, "Gd2": 6.98, "Gd3": 6.99, "Cr1": 2.92, "Cr2": 2.92}, "chief_couplings": [{"pair": "Gd3–Cr2", "distance_Å": 3.09, "neighbours": 2, "spins": "half opposed", "J_meV": -3.9}, {"pair": "Gd2–Cr1", "distance_Å": 3.1, "neighbours": 2, "spins": "half opposed", "J_meV": -3.9}, {"pair": "Gd1–Cr1", "distance_Å": 3.14, "neighbours": 2, "spins": "half opposed", "J_meV": -3.1}, {"pair": "Gd3–Cr1", "distance_Å": 3.24, "neighbours": 2, "spins": "half opposed", "J_meV": -2.5}, {"pair": "Gd2–Cr2", "distance_Å": 3.25, "neighbours": 2, "spins": "half opposed", "J_meV": -2.6}, {"pair": "Gd1–Cr2", "distance_Å": 3.26, "neighbours": 2, "spins": "half opposed", "J_meV": -2.2}, {"pair": "Cr1–Cr2", "distance_Å": 3.85, "neighbours": 3, "spins": "opposed", "J_meV": {"from": -11.2, "to": -6.7}}, {"pair": "Cr1–Cr2", "distance_Å": 3.87, "neighbours": 1, "spins": "opposed", "J_meV": -9.1}, {"pair": "Cr2–Cr2", "distance_Å": 3.79, "neighbours": 1, "spins": "opposed", "J_meV": -7.3}, {"pair": "Cr2–Cr2", "distance_Å": 3.87, "neighbours": 1, "spins": "opposed", "J_meV": -8.4}, {"pair": "Cr1–Cr1", "distance_Å": 3.88, "neighbours": 1, "spins": "opposed", "J_meV": -12.6}]}, "structure": {"cell": {"a": 5.367, "b": 7.663, "c": 5.527, "beta": 90.07}, "sites": [["La", "1a", 0.0001, 0, -0.0015], ["Gd", "1a", 0.4771, 0, 0.5097], ["Gd", "1b", 0.5043, 0.5, 0.3996], ["Gd", "1b", 0.9774, 0.5, 0.8956], ["Cr", "2c", 0.4903, 0.2531, 0.9553], ["Cr", "2c", 0.9925, 0.2525, 0.4536], ["O", "1a", 0.5639, 0, 0.9257], ["O", "1a", 0.8969, 0, 0.441], ["O", "1b", 0.0862, 0.5, 0.4806], ["O", "1b", 0.395, 0.5, 0.9862], ["O", "2c", 0.199, 0.21, 0.7445], ["O", "2c", 0.2943, 0.2044, 0.2552], ["O", "2c", 0.6968, 0.3013, 0.6616], ["O", "2c", 0.7888, 0.3017, 0.1593]], "relaxed_in": "r²SCAN+U (U = 1 eV on Cr)", "starting_structure": "a guess, made by putting other elements into another crystal's structure, and relaxing or resizing it with learned potentials"}, "ground_state": {"method": "r²SCAN+U", "program": "dft", "energy_above_hull_meV_per_atom": 7, "magnetic_order": "ferrimagnetic", "kind_of_order_is_decided_in_this_method": false}, "notes_on_the_results": {"notes": ["In this calculation it is an insulator.", "All of one atom's couplings add up to: Gd1 +1.33, Gd2 +2.44, Gd3 +1.44, Cr1 +52.5, Cr2 +50.6 meV. In such a sum each counts as positive where it favours this order. The model fades them out between 7 and 14 Å, and each sum is of the faded ones, though the chief couplings are given whole. Pairs that the crystal's symmetry relates have different couplings in this order, which no Heisenberg model on a rigid lattice would give. The couplings are therefore averaged for all but the magnons, and then add up to: Gd1 +0.42, Gd2 +1.34, Gd3 +0.85, Cr1 +51.8, Cr2 +49.9 meV. In the model, parallel spins lie 36 meV per spin above this order, with the structure held.", "Cooled in UppASD, the model ends in a spiral or canted state, 0.11 meV per spin below this order. That gain is 0.8% of the cooled state's energy. In that state the Gd3–Cr2 pairs at 3.09 Å that are parallel in this order have a mean cosine of −0.03, and the Gd2–Cr1 pairs at 3.10 Å that are parallel in this order have a mean cosine of −0.14.", "In a classical Monte Carlo (UppASD) the cooled state orders at 132 K, against 197 K in mean field. Since that state isn't the collinear order that was calculated, neither of its temperatures is given as a value. Couplings from small turns may not hold so far from the calculated order, so they suggest only that turning some spins would lower it. In a ferrimagnet the Curie–Weiss temperature describes only the susceptibility far above the transition, and says little about the transition itself.", "With the same couplings, quantum spins that all had one S would have mean-field and Curie–Weiss temperatures (S + 1)/S times as large as these classical ones. But the model's moments differ in size, and if the real spins do too, no such factor holds.", "The remaining notes are on the crystal's structure and ground state.", "The magnetic order is undecided, since the lowest states are too close to rank with confidence."]}, "run_times": {"this_property": ["r²SCAN single point (20 atoms, 64 k-points, spin-polarised, light settings): 25 s on 16 vCPUs (Intel Xeon).", "r²SCAN single point with exchange couplings (20 atoms, 90 k-points, spin-polarised): 16 min on 16 vCPUs (Intel Xeon).", "UppASD, classical Heisenberg Monte Carlo temperature scan with the model's ground state and spin waves (7 spins and 1,224 couplings per cell, supercells of some thousands of spins): 52 s on 16 vCPUs (AMD EPYC).", "Together these used 4.6 vCPU-hours."]}}